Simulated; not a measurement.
{"formula": "Hf4AlC2P", "space_group": "P-6m2", "property": "electric field gradients and quadrupole couplings", "method": {"name": "r²SCAN", "program": "dft", "known_error": "In our tests on 74 crystals, 83 quadrupole couplings of various elements lay typically 10% from the measured ones, and within 25% four times in five, though small ones can be far off."}, "notes": ["The gradients are for atoms at rest. Vzz is the tensor's principal value of largest size. A coupling is the size of eQVzz/h, for the isotope's tabulated quadrupole moment Q (Stone, IAEA, INDC(NDS)-0833, 2021). A site's number counts its element's sites in the structure's order.", "Spin–orbit coupling is left out, which can move the gradients at and beside Hf. In our tests it moved some heavy elements' by next to nothing, and Bi's in Bi₂Se₃ by over half."], "caution": "Some of these results are doubtful; see the notes after them.", "values": {"sites": {"Hf1": {"Vzz_1e21_V_per_m2": -3.53, "asymmetry": 0.0, "isotope": "177Hf", "quadrupole_coupling_size_MHz": 288, "highest_NQR_line_MHz": 61.6}, "Hf2": {"Vzz_1e21_V_per_m2": 6.72, "asymmetry": 0.0, "isotope": "177Hf", "quadrupole_coupling_size_MHz": 548, "highest_NQR_line_MHz": 117}, "Al": {"Vzz_1e21_V_per_m2": -5.23, "asymmetry": 0.0, "Vzz_axis": "along c", "isotope": "27Al", "quadrupole_coupling_size_MHz": 18.5, "highest_NQR_line_MHz": 5.56}, "C": {"Vzz_1e21_V_per_m2": 0.27, "asymmetry": 0.0}, "P": {"Vzz_1e21_V_per_m2": -0.21, "asymmetry": 0.0}}}, "structure": {"cell": {"a": 3.344, "c": 13.117}, "sites": [["Hf", "2g", 0, 0, 0.3649], ["Hf", "2h", "1/3", "2/3", 0.1738], ["Al", "1a", 0, 0, 0], ["C", "2i", "2/3", "1/3", 0.2681], ["P", "1d", "1/3", "2/3", 0.5]], "relaxed_in": "r²SCAN", "starting_structure": "a calculated one from the Open Quantum Materials Database"}, "ground_state": {"method": "r²SCAN", "program": "dft", "energy_above_hull_meV_per_atom": 62, "magnetic_order": "none"}, "notes_on_the_results": {"notes": ["By Löwdin's projections, Al's p orbital along the axis of Vzz holds 1.05 electrons, and the two across it 0.65 each on average. These counts move charge from anions to cations, so they compare only between sites with like neighbours, and to about 0.03 electron. In our tests such counts followed large changes of a gradient, but not always those of about 10%.", "At Hf1, Hf2, C and P, a coarser mesh of k-points may change the gradient by up to a quarter, or by 0.04 × 10²¹ V/m² where it is small."]}, "run_times": {"this_property": ["r²SCAN single point with electric field gradients (8 atoms, 4,032 k-points): 22 s on 16 vCPUs (AMD EPYC).", "r²SCAN single point with electric field gradients (8 atoms, 1,805 k-points): 32 s on 4 vCPUs (AMD EPYC).", "r²SCAN single point (8 atoms, 900 k-points): 31 s on 4 vCPUs (AMD EPYC).", "Together these used 10 vCPU-minutes."]}}